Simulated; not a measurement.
{"material": "amorphous Sc₀.₅Si₀.₅O₁.₅N₀.₁₇ on 4H-SiC", "family": "amorphous insulators on GaN and silicon carbide", "design": {"channel": "4H-SiC", "host": "Sc", "guest": "Si", "share": 0.5, "nitrogen": 0.1}, "what": "one cell of amorphous Sc₀.₅Si₀.₅O₁.₅N₀.₁₇", "formula": "Sc21N7O63Si21", "method": "Quenched from the melt with the learned potential PET-MAD, which also gave the vibrations, and relaxed with its cell in r²SCAN (our DFT code). The gap with vibrations is from one snapshot, so its difference from the gap at rest is noisy. A gap is at Γ. It passes over one filled level for every 20 anions, and up to as many empty ones that are spread over fewer than ten atoms. The optical permittivity is from r²SCAN in VASP.", "check_against_measurements": {"summary": "Barriers for holes were compared with 18 photoemission values from three groups, mostly of simple oxides on GaN. A change of insulator within one group's values was 0.63 eV off, against 1.03 eV for predicting no change, but among the metal oxides alone it was hardly better than predicting no change. Barriers for electrons failed the same check (1.6 eV off, no better than no change), and oxynitrides, the interface's own dipole and the other properties are unchecked.", "properties": {"barrier for holes": {"bar": "missed, with an error in a change of 0.63 eV, where 0.5 was allowed and predicting no change gives 1.03", "least_change_taken_as_resolved": "0.65 eV"}}, "failed": {"barrier for electrons": "an error in a change of 1.63 eV, against a bar of 0.50 and 1.60 for predicting no change"}}, "known_limit": "Against 12 measured cases on GaN and SiC, ten of this method's conduction edges were within about 0.8 eV, as often high as low. MgO's was about 3 eV too low, and that of an oxide of Al and Ti 1.5 eV too high. So a change in the barrier for electrons between insulators was no better than predicting none.", "caveats": ["By our own rule, a cell is partly crystallised if its cations' strongest Bragg peak is over half a perfect crystal's. Glassy ones have 0.15 to 0.4 of it, and some lie between.", "The hybrid's gaps of these glasses can miss those of real films by about 2 eV either way. Silica's is 9.9 eV against a measured 8.9 (Afanas'ev and Stesmans, 2000), and MgO's barriers on GaN are 2.3 eV for holes and 0.1 for electrons, against a measured 1.2 and 2.8 (Supardan and colleagues, 2019)."], "quench_ps": 13.8, "partly_crystallised": false, "density_g_cm3": 2.928, "optical_permittivity_zz": 3.088, "gap_ev": {"r2scan": 4.343, "hse06": 5.556, "dielectric_dependent_pbe0": 7.072, "dielectric_dependent_pbe0_with_vibrations": 6.933}, "cations": {"Sc": {"anions_around": 5.905, "median_bond_angstrom": 2.128}, "Si": {"anions_around": 4.0, "median_bond_angstrom": 1.631}}, "largest_force_left_ev_angstrom": 0.023, "structure_from_learned_potential": {"lattice_angstrom": [[11.489, 0.0, 0.0], [0.0, 11.489, 0.0], [0.0, 0.0, 11.489]], "sites_fractional": [["N", 0.9954, 0.5156, 0.6838], ["O", 0.1063, 0.8715, 0.3579], ["Si", 0.6542, 0.1845, 0.4432], ["Si", 0.9645, 0.5146, 0.3672], ["Sc", 0.1775, 0.1969, 0.333], ["O", 0.3966, 0.2963, 0.8503], ["O", 0.8363, 0.0014, 0.7849], ["Sc", 0.438, 0.5927, 0.6536], ["Sc", 0.9254, 0.2733, 0.2092], ["O", 0.0076, 0.1454, 0.0756], ["Sc", 0.6067, 0.3513, 0.6521], ["O", 0.7964, 0.3489, 0.6828], ["O", 0.0675, 0.1275, 0.8234], ["Sc", 0.753, 0.1566, 0.7325], ["Sc", 0.3961, 0.0699, 0.102], ["Sc", 0.3846, 0.1273, 0.516], ["Si", 0.6401, 0.7872, 0.9672], ["O", 0.3662, 0.5363, 0.4861], ["Sc", 0.5275, 0.6017, 0.3688], ["O", 0.7527, 0.1067, 0.1262], ["O", 0.7424, 0.2959, 0.4116], ["O", 0.166, 0.277, 0.9701], ["Si", 0.1322, 0.2113, 0.0905], ["Si", 0.5868, 0.4111, 0.209], ["O", 0.8497, 0.4919, 0.4632], ["O", 0.9973, 0.2942, 0.5935], ["O", 0.7059, 0.0665, 0.384], ["Sc", 0.6956, 0.586, 0.8052], ["O", 0.1099, 0.1038, 0.5588], ["O", 0.1355, 0.8592, 0.7297], ["O", 0.6741, 0.8639, 0.0771], ["O", 0.871, 0.3623, 0.062], ["O", 0.286, 0.2719, 0.4343], ["O", 0.2647, 0.0505, 0.3808], ["Si", 0.9926, 0.1718, 0.5215], ["Si", 0.235, 0.9151, 0.4026], ["Si", 0.8104, 0.7193, 0.3067], ["O", 0.1018, 0.2974, 0.1991], ["O", 0.3053, 0.4767, 0.7053], ["O", 0.6174, 0.0192, 0.7761], ["O", 0.5056, 0.8049, 0.9292], ["Sc", 0.9404, 0.0451, 0.9344], ["O", 0.796, 0.6598, 0.1813], ["O", 0.7091, 0.6841, 0.4032], ["N", 0.3863, 0.8906, 0.1204], ["O", 0.6819, 0.4831, 0.2915], ["Si", 0.6257, 0.1671, 0.1261], ["Si", 0.7204, 0.9246, 0.7605], ["O", 0.6654, 0.6476, 0.9706], ["O", 0.7181, 0.8168, 0.8494], ["Si", 0.7191, 0.4369, 0.426], ["O", 0.344, 0.0872, 0.691], ["O", 0.2368, 0.9031, 0.5473], ["O", 0.3959, 0.0114, 0.9338], ["O", 0.4747, 0.9779, 0.5072], ["Sc", 0.5585, 0.3593, 0.9169], ["Sc", 0.4744, 0.1186, 0.8134], ["N", 0.6004, 0.4689, 0.5078], ["Sc", 0.178, 0.0379, 0.6976], ["O", 0.2414, 0.1416, 0.1484], ["N", 0.3433, 0.8305, 0.3564], ["Si", 0.4692, 0.8623, 0.4336], ["O", 0.5719, 0.6813, 0.713], ["O", 0.8781, 0.0997, 0.5613], ["O", 0.8099, 0.8636, 0.3117], ["O", 0.5432, 0.0723, 0.1935], ["O", 0.9284, 0.8316, 0.5118], ["O", 0.5428, 0.1984, 0.0145], ["O", 0.5168, 0.2143, 0.4191], ["O", 0.6545, 0.1815, 0.5846], ["Sc", 0.7747, 0.5403, 0.0608], ["Si", 0.4278, 0.81, 0.2322], ["Sc", 0.8125, 0.959, 0.4829], ["Si", 0.0303, 0.7752, 0.4294], ["O", 0.9268, 0.4363, 0.261], ["O", 0.0999, 0.6093, 0.879], ["Sc", 0.6642, 0.7256, 0.5785], ["Si", 0.3895, 0.8699, 0.9743], ["O", 0.2935, 0.6946, 0.6565], ["Sc", 0.424, 0.3747, 0.4417], ["O", 0.5041, 0.7387, 0.4965], ["Sc", 0.1165, 0.7839, 0.8931], ["O", 0.7345, 0.4125, 0.9018], ["O", 0.7882, 0.6427, 0.6659], ["O", 0.0012, 0.1933, 0.38], ["Sc", 0.6868, 0.9583, 0.2195], ["Si", 0.3322, 0.3413, 0.7326], ["O", 0.0812, 0.4894, 0.4386], ["Sc", 0.9236, 0.6331, 0.5718], ["O", 0.0129, 0.8999, 0.9565], ["N", 0.9816, 0.3643, 0.8396], ["O", 0.6083, 0.2412, 0.7943], ["O", 0.635, 0.2794, 0.2104], ["O", 0.5981, 0.4545, 0.0774], ["O", 0.7198, 0.8882, 0.6205], ["O", 0.5532, 0.4708, 0.7711], ["Si", 0.9337, 0.3801, 0.6828], ["O", 0.4694, 0.4363, 0.2814], ["O", 0.1976, 0.2879, 0.7409], ["O", 0.8311, 0.1982, 0.8912], ["Si", 0.1042, 0.2636, 0.8439], ["Si", 0.8499, 0.3319, 0.9261], ["Sc", 0.1983, 0.5437, 0.5586], ["O", 0.4203, 0.3005, 0.623], ["O", 0.4654, 0.6757, 0.2261], ["O", 0.8757, 0.5728, 0.8996], ["Si", 0.9946, 0.533, 0.8342], ["O", 0.2774, 0.8081, 0.9249], ["N", 0.1077, 0.7046, 0.5355], ["N", 0.9484, 0.6679, 0.3596], ["O", 0.5467, 0.8677, 0.309], ["Si", 0.1952, 0.7873, 0.6222]]}, "structure_after_r2scan": {"lattice_angstrom": [[11.257, 0.044, 0.168], [0.044, 11.76, -0.111], [0.168, -0.111, 11.312]], "sites_fractional": [["N", 0.0149, 0.515, 0.6845], ["O", 0.1078, 0.876, 0.3622], ["Si", 0.673, 0.1903, 0.431], ["Si", 0.9788, 0.5257, 0.3561], ["Sc", 0.1785, 0.1879, 0.3378], ["O", 0.3893, 0.2984, 0.852], ["O", 0.8298, 0.0019, 0.7948], ["Sc", 0.4359, 0.5935, 0.6691], ["Sc", 0.9285, 0.2893, 0.2213], ["O", 0.9964, 0.1576, 0.0883], ["Sc", 0.6132, 0.3542, 0.6463], ["O", 0.7912, 0.408, 0.6853], ["O", 0.062, 0.1305, 0.8262], ["Sc", 0.7505, 0.1491, 0.7334], ["Sc", 0.3898, 0.0531, 0.114], ["Sc", 0.3894, 0.1276, 0.5173], ["Si", 0.6274, 0.7753, 0.9609], ["O", 0.3763, 0.5373, 0.4934], ["Sc", 0.5247, 0.5972, 0.378], ["O", 0.7478, 0.0841, 0.0872], ["O", 0.7618, 0.2965, 0.3809], ["O", 0.1611, 0.2755, 0.9727], ["Si", 0.1291, 0.2112, 0.0949], ["Si", 0.5875, 0.401, 0.1996], ["O", 0.8577, 0.4924, 0.4476], ["O", 0.9718, 0.2858, 0.6057], ["O", 0.7211, 0.0712, 0.372], ["Sc", 0.7081, 0.5666, 0.7953], ["O", 0.1192, 0.116, 0.5565], ["O", 0.1267, 0.8643, 0.7396], ["O", 0.6563, 0.8474, 0.0772], ["O", 0.8615, 0.3612, 0.0685], ["O", 0.2944, 0.2631, 0.4301], ["O", 0.274, 0.0445, 0.3787], ["Si", 0.9911, 0.1695, 0.5265], ["Si", 0.2385, 0.9151, 0.408], ["Si", 0.8139, 0.7185, 0.3035], ["O", 0.1111, 0.2961, 0.2091], ["O", 0.3021, 0.4767, 0.7107], ["O", 0.6112, 0.0257, 0.7746], ["O", 0.489, 0.7881, 0.9249], ["Sc", 0.9118, 0.0533, 0.9581], ["O", 0.8007, 0.662, 0.1752], ["O", 0.7139, 0.6766, 0.4027], ["N", 0.3838, 0.88, 0.1277], ["O", 0.6934, 0.4728, 0.2696], ["Si", 0.6241, 0.1558, 0.1066], ["Si", 0.714, 0.928, 0.7633], ["O", 0.6618, 0.6411, 0.9602], ["O", 0.7051, 0.8214, 0.8469], ["Si", 0.7299, 0.4346, 0.4073], ["O", 0.3408, 0.0922, 0.6961], ["O", 0.2339, 0.907, 0.5559], ["O", 0.3933, 0.0009, 0.9412], ["O", 0.4799, 0.9787, 0.5094], ["Sc", 0.5502, 0.3608, 0.9134], ["Sc", 0.4675, 0.1225, 0.8257], ["N", 0.6078, 0.458, 0.4934], ["Sc", 0.1725, 0.0401, 0.7008], ["O", 0.2327, 0.1308, 0.1469], ["N", 0.3468, 0.8248, 0.3668], ["Si", 0.4747, 0.8611, 0.4396], ["O", 0.5821, 0.6677, 0.7112], ["O", 0.8867, 0.0838, 0.5656], ["O", 0.8079, 0.8592, 0.308], ["O", 0.5463, 0.0694, 0.1894], ["O", 0.9225, 0.8312, 0.5113], ["O", 0.5341, 0.1881, 0.0016], ["O", 0.5306, 0.214, 0.4205], ["O", 0.688, 0.2017, 0.5737], ["Sc", 0.765, 0.5402, 0.0623], ["Si", 0.432, 0.8021, 0.2372], ["Sc", 0.8116, 0.9569, 0.4777], ["Si", 0.0317, 0.7783, 0.4306], ["O", 0.9526, 0.4535, 0.2428], ["O", 0.0991, 0.6204, 0.8861], ["Sc", 0.6752, 0.729, 0.5816], ["Si", 0.3787, 0.8631, 0.9788], ["O", 0.2898, 0.6991, 0.6654], ["Sc", 0.4286, 0.3701, 0.4428], ["O", 0.5116, 0.7425, 0.5022], ["Sc", 0.0932, 0.7948, 0.9059], ["O", 0.7298, 0.4115, 0.9053], ["O", 0.8038, 0.6538, 0.6697], ["O", 0.9984, 0.1972, 0.3853], ["Sc", 0.6866, 0.9499, 0.2098], ["Si", 0.3289, 0.3431, 0.7329], ["O", 0.0879, 0.5014, 0.4404], ["Sc", 0.9343, 0.6239, 0.5681], ["O", 0.9882, 0.9111, 0.9744], ["N", 0.9804, 0.369, 0.8429], ["O", 0.6067, 0.243, 0.7859], ["O", 0.6388, 0.2714, 0.1862], ["O", 0.5831, 0.4527, 0.0714], ["O", 0.7155, 0.8931, 0.6208], ["O", 0.5477, 0.4675, 0.7701], ["Si", 0.9336, 0.3921, 0.6877], ["O", 0.472, 0.4272, 0.2821], ["O", 0.193, 0.291, 0.7381], ["O", 0.8287, 0.2067, 0.8843], ["Si", 0.0993, 0.263, 0.8449], ["Si", 0.8469, 0.3351, 0.9299], ["Sc", 0.2006, 0.552, 0.5673], ["O", 0.4212, 0.302, 0.6217], ["O", 0.4728, 0.6711, 0.2325], ["O", 0.8751, 0.5692, 0.8995], ["Si", 0.0027, 0.5363, 0.8384], ["O", 0.2558, 0.8157, 0.938], ["N", 0.1088, 0.7111, 0.5385], ["N", 0.957, 0.673, 0.3538], ["O", 0.5509, 0.8662, 0.3089], ["Si", 0.1917, 0.7923, 0.6308]]}, "run_times": ["r²SCAN and HSE06 on the channel's crystal in our DFT code (8 atoms): 8 s on 16 vCPUs (Intel Xeon).", "melt, quench and vibrations of the glass with PET-MAD, 6 runs (112 atoms): 2,454 to 2,756 s each on 4 vCPUs (AMD EPYC).", "r²SCAN relaxation of the glass in our DFT code, 6 runs (112 atoms): 258 to 457 s each on 16 vCPUs (Intel Xeon).", "levels of the glass in our DFT code, once with HSE06 and twice with dielectric-dependent PBE0, 6 runs (112 atoms): 338 to 766 s each on 16 vCPUs (Intel Xeon).", "melt and quench of the insulator on the channel with PET-MAD, 10 runs (286 atoms): 580 to 1,514 s each on 16 vCPUs (AMD EPYC, Intel Xeon).", "r²SCAN relaxation of the stack in our DFT code, 10 runs (382 atoms): 245 to 644 s each on 16 vCPUs (Intel Xeon)."]}